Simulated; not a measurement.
{"material": "amorphous SiO₂/largely crystalline HfO₂ with an oxide layer of 50% Ag and 50% Mg", "family": "dipole layers between amorphous silica and largely crystalline hafnia", "design": {"dopant": "Mg", "codopant": "Ag", "share": 50}, "added_cations_1e14_per_cm2": {"Ag": 3.63, "Mg": 3.63}, "method": "Learned potentials made this structure. NEP89 quenched the two films, and PET-MAD relaxed them, and then, with every mass set to 25 u, melted the middle of the stack at 5000 K, held it at 3200 K for 4.5 ps, cooled it to 1400 K in 9 ps and then to 100 K, and relaxed it. r²SCAN at 500 eV (PAW, Γ point, dipole correction) then relaxed it for up to 12 steps, towards 0.12 eV/Å. Atoms tagged 0 stayed where the potentials put them, and those tagged 2 moved as one body. The undoped stacks' and crystalline oxides' values were calculated beforehand in the DFT code, with the same PAW files. A threshold shift is the vacuum step of a blank, which is the same stack with a layer of HfO₂, less this stack's.", "check_against_measurements": "This method missed its check: for six elements, differences between mean shifts were 0.32 V off, where 0.25 was allowed and predicting no change gives 0.44. That supports a large change's direction, and not its size. The other quantities are unchecked. No measured shift was compared for Ag.", "limits": "There is no silicon channel, gate metal or fixed charge, and the layer was put at the interface by hand. The potentials have no explicit long-range electrostatics. PET-MAD's energies favour large dipoles more than r²SCAN's do, so it probably exaggerates differences between layers. The slab's free faces can set its gap. The melt's height is fixed by an assumed volume for each oxide, which the added thickness mostly repeats.", "note": "This is one small glass. Its step scatters from glass to glass by 0.6 to 1.2 V, depending on the layer, so only the mean of many is a prediction. A state's shares are as the DFT code divides it among the atoms, and another division would give other shares.", "zero_of_the_shifts": "The blank only adds HfO₂ to HfO₂, which should shift nothing, yet its vacuum step lies 0.26 ± 0.05 V from that of the stack with no layer, for an unknown cause. So the zero of these shifts is unsure by about that much, and those from the blank were mostly more negative than the measured ones.", "threshold_shift_of_all_cells_V": {"mean": -0.776, "standard_error": 0.081, "cells": 123, "mean_from_the_stack_with_no_layer": -0.506}, "r2SCAN": {"vacuum_step_hafnia_less_silica_eV": -0.463, "slab_gap_eV": 2.497, "highest_filled_state_shares": {"O": 0.37, "Si": 0.01, "Hf": 0.02, "Mg": 0.01, "Ag": 0.59}, "lowest_empty_state_shares": {"O": 0.51, "Si": 0.1, "Hf": 0.0, "Mg": 0.01, "Ag": 0.37}, "threshold_shift_V": -1.359, "largest_force_left_eV_per_angstrom": 0.12, "dopants": {"Ag": {"effective_coordination_number": 3.66, "oxygen_bond_angstrom": 2.349, "share_of_its_oxygens_on_Si": 0.62, "share_of_its_oxygens_on_Hf": 0.44}, "Mg": {"effective_coordination_number": 3.58, "oxygen_bond_angstrom": 1.977, "share_of_its_oxygens_on_Si": 0.62, "share_of_its_oxygens_on_Hf": 0.46}}, "Si_O_Si_bridges": 45, "oxygens_on_one_Si": 7, "O_O_bonds": 0}, "structure_from_the_learned_potentials": {"cell_angstrom": [10.5, 10.5, 28.0], "elements": "O O Si O O O O O O Si Si Si Si O O Si O Si O O O Si Si O O Si O O Si O O O O Si O Si Si O O Si O O O O O O O O Si O O O Si O O O O Si Si Si Si O Si Si O O O O O Si O O Hf O O Hf O Hf Hf O O O Hf Hf O O Hf O Hf O Hf O O O Hf O Hf O O O O O Hf O O O O O O O O O O O O O O O O Hf O O Hf Hf O O O Hf O O Hf Hf O O O Hf O O Hf Hf O Hf Hf Hf O O O Mg O Ag Mg Ag Ag Mg Ag O Mg O", "tags": "11001001010010001110111011101010100111100110100101100101011000010011101021212121212121112222221211111221222211121111211111121122221122221221212211111111111111", "positions_angstrom": [[0.328, 3.944, 12.742], [4.508, 8.475, 9.871], [0.344, 5.976, 6.172], [9.718, 9.804, 5.361], [6.649, 3.381, 10.356], [4.152, 6.838, 7.859], [7.251, 0.693, 5.245], [9.612, 5.212, 10.958], [0.529, 8.757, 7.479], [6.903, 10.234, 11.43], [0.458, 9.596, 8.852], [3.5, 6.407, 6.432], [3.568, 5.711, 11.071], [6.832, 5.11, 6.722], [0.654, 3.058, 7.904], [5.507, 4.121, 6.591], [6.823, 10.355, 9.764], [9.324, 8.472, 11.33], [7.748, 5.499, 9.062], [6.113, 8.684, 7.865], [1.882, 2.166, 10.252], [5.246, 3.693, 9.675], [8.202, 5.987, 10.534], [4.323, 5.068, 5.975], [0.509, 8.062, 11.709], [1.93, 8.233, 10.976], [5.698, 3.65, 12.91], [5.189, 3.599, 8.099], [0.595, 2.118, 9.249], [5.562, 2.706, 5.719], [8.983, 7.455, 12.664], [8.28, 10.356, 7.448], [6.401, 0.96, 12.268], [6.818, 10.139, 8.132], [4.544, 0.043, 5.329], [2.981, 2.806, 11.288], [2.404, 1.432, 14.002], [5.926, 8.958, 11.965], [9.832, 9.409, 9.95], [5.759, 1.071, 5.882], [3.595, 9.379, 7.479], [2.829, 4.382, 11.645], [8.348, 3.262, 12.286], [9.48, 6.137, 7.102], [4.262, 2.544, 10.305], [8.721, 3.647, 7.452], [3.735, 7.748, 5.47], [1.85, 9.184, 9.657], [0.486, 8.895, 5.845], [9.965, 2.642, 10.299], [8.426, 7.54, 10.288], [1.92, 6.02, 6.65], [4.563, 8.34, 8.283], [7.136, 5.516, 11.647], [1.916, 9.595, 5.4], [4.594, 5.14, 9.977], [0.292, 7.362, 5.276], [4.58, 8.251, 11.504], [6.872, 3.909, 11.914], [8.717, 0.44, 5.977], [3.476, 9.358, 5.851], [0.119, 4.393, 5.693], [10.071, 3.192, 6.688], [9.765, 3.662, 11.58], [9.642, 1.796, 5.975], [0.574, 0.648, 8.475], [3.114, 8.863, 11.93], [3.236, 1.998, 12.657], [3.619, 0.662, 14.814], [8.234, 5.179, 7.589], [8.38, 9.74, 11.944], [5.866, 0.78, 7.478], [6.617, 5.858, 21.228], [6.502, 7.772, 15.138], [4.868, 6.971, 20.937], [6.426, 7.023, 16.909], [6.615, 4.485, 22.7], [5.064, 4.345, 18.573], [1.369, 3.194, 22.328], [4.492, 6.7, 11.981], [3.118, 4.485, 22.699], [4.869, 0.241, 17.045], [8.368, 8.444, 22.324], [3.084, 1.407, 16.854], [1.37, 9.699, 20.742], [1.448, 5.515, 17.097], [8.395, 4.748, 18.59], [1.309, 0.257, 16.94], [3.116, 5.858, 21.226], [3.117, 9.735, 22.7], [10.118, 0.611, 21.224], [10.118, 4.487, 22.701], [3.118, 2.044, 22.755], [6.618, 7.294, 22.753], [1.306, 9.416, 18.513], [1.369, 4.449, 20.744], [10.291, 6.979, 16.434], [9.909, 2.631, 15.659], [3.15, 5.318, 19.063], [4.505, 2.7, 17.6], [6.516, 0.371, 19.106], [8.366, 4.449, 20.746], [8.368, 3.194, 22.328], [4.859, 5.614, 17.047], [10.118, 2.046, 22.752], [3.117, 7.294, 22.751], [4.868, 1.723, 20.938], [10.118, 7.297, 22.752], [8.371, 6.069, 17.025], [10.144, 5.697, 19.149], [9.823, 3.294, 18.44], [8.366, 9.699, 20.74], [10.215, 0.374, 19.117], [6.844, 8.475, 18.235], [6.446, 1.754, 15.289], [4.6, 8.093, 17.098], [8.367, 6.974, 20.937], [1.704, 2.619, 17.839], [6.593, 5.71, 19.104], [6.442, 1.582, 17.189], [9.954, 8.448, 18.273], [6.924, 3.367, 18.115], [10.285, 1.685, 17.281], [6.617, 0.608, 21.228], [3.0, 8.198, 19.028], [0.121, 5.853, 14.817], [10.117, 9.737, 22.694], [1.369, 8.444, 22.324], [4.867, 9.696, 20.743], [1.369, 1.726, 20.937], [8.425, 9.704, 18.634], [1.174, 4.344, 18.649], [4.869, 4.447, 20.742], [6.618, 2.044, 22.754], [6.618, 9.735, 22.699], [4.868, 8.442, 22.327], [1.098, 0.73, 13.478], [8.367, 1.725, 20.937], [3.117, 0.608, 21.228], [3.063, 6.835, 17.557], [1.367, 6.974, 20.936], [4.792, 9.498, 18.613], [10.117, 5.859, 21.228], [4.869, 3.193, 22.326], [8.384, 0.699, 17.253], [2.372, 6.698, 10.559], [2.206, 2.598, 15.153], [8.02, 8.212, 14.075], [3.11, 0.286, 18.925], [4.991, 9.39, 14.857], [10.37, 6.126, 12.895], [10.489, 9.925, 14.586], [8.482, 1.666, 14.175], [5.389, 1.89, 13.633], [3.684, 0.532, 9.307], [9.38, 8.407, 15.465], [0.607, 3.868, 14.749], [1.574, 8.041, 16.88]]}, "structure_after_r2SCAN": {"cell_angstrom": [10.5, 10.5, 28.0], "elements": "O O Si O O O O O O Si Si Si Si O O Si O Si O O O Si Si O O Si O O Si O O O O Si O Si Si O O Si O O O O O O O O Si O O O Si O O O O Si Si Si Si O Si Si O O O O O Si O O Hf O O Hf O Hf Hf O O O Hf Hf O O Hf O Hf O Hf O O O Hf O Hf O O O O O Hf O O O O O O O O O O O O O O O O Hf O O Hf Hf O O O Hf O O Hf Hf O O O Hf O O Hf Hf O Hf Hf Hf O O O Mg O Ag Mg Ag Ag Mg Ag O Mg O", "tags": "11001001010010001110111011101010100111100110100101100101011000010011101021212121212121112222221211111221222211121111211111121122221122221221212211111111111111", "positions_angstrom": [[0.346, 3.811, 12.547], [4.487, 8.49, 9.868], [0.344, 5.976, 6.172], [9.718, 9.804, 5.361], [6.614, 3.373, 10.334], [4.152, 6.838, 7.859], [7.251, 0.693, 5.245], [9.567, 5.164, 10.875], [0.529, 8.757, 7.479], [6.89, 10.22, 11.388], [0.458, 9.596, 8.852], [3.5, 6.407, 6.432], [3.566, 5.732, 11.059], [6.832, 5.11, 6.722], [0.654, 3.058, 7.904], [5.507, 4.121, 6.591], [6.828, 10.352, 9.744], [9.297, 8.445, 11.23], [7.707, 5.472, 9.047], [6.113, 8.684, 7.865], [1.798, 2.25, 10.229], [5.216, 3.711, 9.666], [8.174, 6.007, 10.504], [4.323, 5.068, 5.975], [0.472, 8.042, 11.648], [1.913, 8.243, 10.971], [5.608, 3.672, 12.825], [5.189, 3.599, 8.099], [0.536, 2.111, 9.228], [5.562, 2.706, 5.719], [8.903, 7.334, 12.462], [8.28, 10.356, 7.448], [6.383, 0.97, 12.181], [6.818, 10.139, 8.132], [4.544, 0.043, 5.329], [2.914, 2.856, 11.241], [2.245, 1.289, 13.775], [5.924, 8.948, 11.93], [9.811, 9.436, 9.922], [5.759, 1.071, 5.882], [3.595, 9.379, 7.479], [2.827, 4.42, 11.651], [8.293, 3.293, 12.261], [9.48, 6.137, 7.102], [4.19, 2.583, 10.254], [8.721, 3.647, 7.452], [3.735, 7.748, 5.47], [1.846, 9.195, 9.653], [0.486, 8.895, 5.845], [9.824, 2.562, 10.207], [8.427, 7.542, 10.129], [1.92, 6.02, 6.65], [4.563, 8.34, 8.283], [7.085, 5.533, 11.595], [1.916, 9.595, 5.4], [4.581, 5.168, 9.957], [0.292, 7.362, 5.276], [4.559, 8.258, 11.497], [6.823, 3.928, 11.88], [8.717, 0.44, 5.977], [3.476, 9.358, 5.851], [0.119, 4.393, 5.693], [10.071, 3.192, 6.688], [9.688, 3.597, 11.48], [9.642, 1.796, 5.975], [0.574, 0.648, 8.475], [3.097, 8.871, 11.925], [3.181, 1.956, 12.544], [3.417, 0.498, 14.607], [8.234, 5.179, 7.589], [8.35, 9.686, 11.906], [5.866, 0.78, 7.478], [6.372, 5.694, 20.887], [6.31, 7.628, 14.825], [4.623, 6.808, 20.596], [6.177, 6.845, 16.571], [6.371, 4.321, 22.359], [4.82, 4.2, 18.242], [1.125, 3.031, 21.987], [4.475, 6.714, 11.986], [2.874, 4.322, 22.358], [4.657, 0.068, 16.765], [8.124, 8.281, 21.983], [2.853, 1.228, 16.621], [1.126, 9.536, 20.4], [1.228, 5.32, 16.753], [8.145, 4.601, 18.261], [1.069, 0.077, 16.626], [2.872, 5.694, 20.884], [2.873, 9.571, 22.359], [9.873, 0.448, 20.883], [9.873, 4.324, 22.36], [2.874, 1.881, 22.414], [6.374, 7.131, 22.412], [1.066, 9.248, 18.198], [1.125, 4.285, 20.403], [10.036, 6.826, 16.19], [9.709, 2.434, 15.32], [2.904, 5.172, 18.73], [4.265, 2.529, 17.334], [6.296, 0.196, 18.791], [8.121, 4.286, 20.404], [8.124, 3.03, 21.987], [4.62, 5.435, 16.701], [9.873, 1.882, 22.411], [2.872, 7.13, 22.41], [4.623, 1.559, 20.596], [9.873, 7.134, 22.411], [8.11, 5.914, 16.695], [9.904, 5.554, 18.791], [9.566, 3.163, 18.051], [8.122, 9.535, 20.399], [9.967, 0.211, 18.785], [6.598, 8.314, 17.891], [6.238, 1.666, 15.065], [4.361, 7.917, 16.767], [8.123, 6.81, 20.595], [1.448, 2.433, 17.573], [6.34, 5.577, 18.762], [6.208, 1.436, 16.935], [9.713, 8.276, 17.994], [6.672, 3.235, 17.808], [10.044, 1.512, 16.959], [6.373, 0.445, 20.886], [2.772, 8.032, 18.701], [-0.107, 5.71, 14.577], [9.872, 9.574, 22.353], [1.124, 8.281, 21.983], [4.623, 9.532, 20.402], [1.125, 1.562, 20.596], [8.184, 9.537, 18.304], [0.926, 4.18, 18.315], [4.624, 4.283, 20.401], [6.374, 1.881, 22.412], [6.374, 9.572, 22.358], [4.624, 8.278, 21.985], [1.016, 0.552, 13.133], [8.123, 1.562, 20.595], [2.873, 0.445, 20.887], [2.825, 6.668, 17.227], [1.123, 6.811, 20.594], [4.579, 9.303, 18.287], [9.872, 5.696, 20.887], [4.624, 3.03, 21.985], [8.148, 0.536, 16.936], [2.372, 6.72, 10.543], [1.992, 2.437, 14.92], [7.855, 8.1, 13.824], [2.868, 0.122, 18.601], [4.828, 9.284, 14.592], [10.333, 6.053, 12.698], [10.378, 9.764, 14.303], [8.308, 1.324, 13.929], [5.215, 1.884, 13.45], [3.623, 0.529, 9.352], [9.192, 8.289, 15.223], [0.435, 3.742, 14.557], [1.323, 7.87, 16.588]]}, "run_times": ["melt and quench of 2 cells with the learned potential PET-MAD, 64 runs (158 atoms): 2,712 to 5,168 s each on 4 vCPUs (AMD EPYC, Intel Xeon).", "r²SCAN relaxation, 124 runs (158 atoms): 103 to 993 s each on 16 vCPUs (AMD EPYC, Intel Xeon).", "HSE06 single point, 3 runs (158 atoms): 887 to 1,082 s each on 16 vCPUs (Intel Xeon)."]}